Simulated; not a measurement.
{"formula": "Sc2Rh4InAl", "space_group": "P4/mmm", "property": "surface energy and work function", "of": {"face": "(1 0 1)", "termination": "half a plane of Sc, with Rh at 0.87 Å beneath it as cut"}, "method": {"name": "r²SCAN on a slab", "program": "dft", "known_error": "In our r²SCAN tests, work functions were 0.2 eV too low on average and up to 0.7 (37 faces of 16 crystals), and five elements' mean surface energies within 21% of measurement; compounds' are untested."}, "notes": ["The surface stress is rough: in our test on one face of a metal, it went from 0.8 to 1.9 N/m with the mesh and the thickness.", "The cut leaves half of one plane on each side, and a face that ends in a whole plane can have very different values.", "The cut breaks 23.3 Sc–Rh (2.68 to 2.77 Å), 14.6 Rh–Rh (3.02 to 3.14 Å), 8.8 Sc–Al (3.14 to 3.16 Å), 8.8 Sc–In (3.14 to 3.16 Å), 5.8 Rh–Al (2.68 Å) and 5.8 Rh–In (2.77 Å) bonds per nm², for the two new faces together.", "The slab is bare and stoichiometric. A learned potential (PET-OMat) chose its cut and starting positions, from which r²SCAN relaxed it. A reconstruction may have been missed, and no other thickness was tried."], "values": {"surface_energy_J_per_m2": 2.08, "work_function_eV": 3.1, "tensile_surface_stress_averaged_over_directions_N_per_m": 1.5, "outer_atoms_move_out_from_slab_middle_A": {"Sc": -0.21}}, "structure": {"cell": {"a": 4.437, "c": 6.322}, "sites": [["Sc", "1a", 0, 0, 0], ["Sc", "1d", 0.5, 0.5, 0.5], ["Rh", "4i", 0, 0.5, 0.2389], ["In", "1b", 0, 0, 0.5], ["Al", "1c", 0.5, 0.5, 0]], "relaxed_in": "r²SCAN", "starting_structure": "a calculated one from the Open Quantum Materials Database", "slab": {"atoms": 48, "thickness_A": 10.9, "surface_cell": {"a": 7.72, "b": 8.87, "gamma": 90.0}}}, "ground_state": {"method": "r²SCAN", "program": "dft", "energy_above_hull_meV_per_atom": 7, "magnetic_order": "none"}, "notes_on_the_results": {"notes": ["Another cut of this face gives 2.13 J/m², as the mean of its two sides."]}, "run_times": {"this_property": ["The learned potential PET-OMat, first guess at the structure, which DFT may not use (8 atoms): 7 s on 4 vCPUs (Intel Xeon).", "The learned potential PET-OMat, screening and relaxations of candidate slabs, 4 runs (at most 112 atoms): from 26 s (1 face) to 2.0 min (13 faces) on 16 vCPUs (AMD EPYC), summing to 3.5 min.", "r²SCAN relaxation in a fixed cell, 5 runs (cell with vacuum): from 18 s (16 atoms, 81 k-points, 4 steps) to 90 s (48 atoms, 25 k-points, 5 steps) on 16 vCPUs (Intel Xeon), summing to 4.2 min.", "r²SCAN single point, 6 runs: from 20 s (16 atoms, 891 k-points) to 59 s (48 atoms, 49 k-points, cell with vacuum) on 16 vCPUs, summing to 3.6 min.", "r²SCAN single point, 4 runs: from 19 s (8 atoms, 1,859 k-points) to 83 s (8 atoms, 1,638 k-points) on 4 vCPUs (Intel Xeon), summing to 3.4 min.", "Together these used 3.3 vCPU-hours.", "These runs were for 5 cuts of its faces together."]}}